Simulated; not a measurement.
{"formula": "C4H12CaO10", "space_group": "P-1", "property": "Seebeck coefficient against doping and temperature", "of": {"carriers": "electrons"}, "method": {"name": "Boltzmann equation at a constant relaxation time, on HSE06's bands with spin–orbit coupling, as our own script fitted them to its levels and r²SCAN's", "program": "The DFT code and BoltzTraP2 26.3.1", "known_error": "In our only tests with gaps over 1 eV in r²SCAN, on three oxides and TiCoSb, whose gaps reach 2.2 eV, it fell short of all 14 measured coefficients, typically by a third. Our checks add no k-points between the lines that a note describes, so a value can occasionally be off by several times what they show, above all where many bands cross near an edge, as in a supercell."}, "notes": ["Each mass is that of one parabolic band with as many electrons and the same conductivity or Seebeck coefficient.", "The values without an axis are for grains of all orientations side by side. In so low a symmetry the axes are the conductivity's principal ones, which are found anew at each doping and temperature.", "While one sign of carrier conducts, the coefficient depends on how the relaxation time changes with energy, and not on its length. The second set of values has scattering in proportion to the density of states, which in doped crystals missed measurements by more, nearly always falling short, and sometimes had the wrong sign.", "The highest power factor is sought among the dopings of 10¹⁷ to 10²¹ per cm³ that give the coefficient the carriers' own sign, and leave the Fermi level within 0.5 eV of the gap.", "Doping only moves the Fermi level in the static crystal's bands, which is crude at 10²¹ per cm³. Phonon drag and polarons are left out, and whether the crystal can be so doped or so heated isn't calculated.", "The remaining notes are on the crystal's structure and ground state.", "The gap in r²SCAN+rVV10 is typically 20 to 30% too narrow, by our tests."], "caution": "Some of these results are doubtful; see the notes after them.", "structure": {"cell": {"a": 6.097, "b": 8.205, "c": 10.229, "alpha": 94.67, "beta": 105.09, "gamma": 108.43}, "sites": [["Ca", "2i", 0.1491, 0.3026, 0.2263], ["H", "2i", 0.0217, 0.2542, 0.7937], ["H", "2i", 0.1827, 0.5112, 0.9313], ["H", "2i", 0.1804, 0.9419, 0.045], ["H", "2i", 0.2122, 0.8629, 0.6338], ["H", "2i", 0.2542, 0.7834, 0.0328], ["H", "2i", 0.2306, 0.0195, 0.4097], ["H", "2i", 0.2825, 1.008, 0.7668], ["H", "2i", 0.2636, 0.2613, 0.6283], ["H", "2i", 0.3315, 0.5265, 0.5684], ["H", "2i", 0.3881, 0.1937, 0.0352], ["H", "2i", 0.4726, 0.1715, 0.4435], ["H", "2i", 0.5122, 0.1589, 0.178], ["C", "2i", 0.0778, 0.369, 0.746], ["C", "2i", 0.1222, 0.6522, 0.3856], ["C", "2i", 0.3108, 0.3745, 0.7087], ["C", "2i", 0.488, 0.3566, 0.837], ["O", "2i", 0.1113, 0.8168, 0.004], ["O", "2i", 0.1185, 0.5232, 0.8348], ["O", "2i", 0.1834, 0.5222, 0.4091], ["O", "2i", 0.2168, 0.8818, 0.7303], ["O", "2i", 0.2129, 0.7997, 0.4636], ["O", "2i", 0.2978, 0.1417, 0.4013], ["O", "2i", 0.3272, 0.5137, 0.1003], ["O", "2i", 0.3541, 0.152, 0.1175], ["O", "2i", 0.416, 0.5319, 0.6668], ["O", "2i", 0.4336, 0.2099, 0.8752]], "relaxed_in": "r²SCAN+rVV10", "starting_structure": "a measured one from the Crystallography Open Database"}, "values": {"net_doping_per_cm3": [1e+18, 1e+19, 1e+20, 1e+21], "seebeck_coefficient_microvolt_per_K": {"300 K": [-685, -486, -290, -108], "600 K": [-749, -551, -353, -156], "900 K": [-773, -575, -376, -175]}, "seebeck_coefficient_with_scattering_by_density_of_states_microvolt_per_K": {"300 K": [-645, -447, -253, -89], "600 K": [-731, -533, -336, -149], "900 K": [-773, -575, -377, -183]}, "seebeck_coefficient_by_axis_microvolt_per_K": {"best conducting": {"300 K": [-704, -506, -309, -121], "600 K": [-761, -562, -364, -164], "900 K": [-779, -581, -382, -179]}, "second": {"300 K": [-661, -462, -265, -86], "600 K": [-730, -532, -334, -141], "900 K": [-762, -564, -365, -167]}, "third": {"300 K": [-656, -457, -259, -76], "600 K": [-723, -524, -326, -134], "900 K": [-754, -555, -357, -158]}}, "conductivity_over_relaxation_time_1e18_per_ohm_m_s": {"300 K": [0.005, 0.05, 0.48, 4.0], "600 K": [0.0037, 0.037, 0.37, 3.3], "900 K": [0.003, 0.03, 0.3, 2.7]}, "conductivity_over_relaxation_time_by_axis_1e18_per_ohm_m_s": {"best conducting": {"300 K": [0.0085, 0.085, 0.84, 7.9], "600 K": [0.0072, 0.072, 0.71, 6.6], "900 K": [0.006, 0.06, 0.6, 5.5]}, "second": {"300 K": [0.0051, 0.051, 0.49, 3.3], "600 K": [0.0032, 0.032, 0.31, 2.5], "900 K": [0.0024, 0.024, 0.23, 2.0]}, "third": {"300 K": [0.0013, 0.013, 0.13, 0.79], "600 K": [0.00079, 0.0078, 0.076, 0.6], "900 K": [0.00057, 0.0057, 0.056, 0.47]}}, "fermi_level_above_the_conduction_band_bottom_eV": {"300 K": [-0.15, -0.09, -0.03, 0.06], "600 K": [-0.35, -0.23, -0.11, 0.03], "900 K": [-0.57, -0.39, -0.21, -0.01]}, "conductivity_mass_in_electron_masses": {"300 K": [5.7, 5.7, 5.8, 7.0], "600 K": [7.6, 7.6, 7.7, 8.6], "900 K": [9.4, 9.4, 9.5, 10]}, "seebeck_mass_in_electron_masses": {"300 K": [4.4, 4.4, 4.4, 4.0], "600 K": [3.6, 3.6, 3.6, 3.2], "900 K": [2.9, 2.9, 2.9, 2.6]}, "highest_power_factor_over_relaxation_time_1e10_W_per_m_K2_s": {"300 K": 5.6, "600 K": 8.2, "900 K": 8.3}, "doping_at_that_power_factor_per_cm3": {"300 K": 4e+20, "600 K": 7e+20, "900 K": 8e+20}, "seebeck_coefficient_at_that_power_factor_microvolt_per_K": {"300 K": -174, "600 K": -186, "900 K": -195}, "gap_of_these_bands_eV": 6.14}, "ground_state": {"method": "r²SCAN+rVV10", "program": "dft", "energy_above_hull_meV_per_atom": 71, "magnetic_order": "none"}, "notes_on_the_results": {"notes": ["The electrons are so heavy that they may hop rather than move in bands, which the calculation assumes.", "The bands are r²SCAN's, corrected by a fit to HSE06's own levels at 37 k-points. Near the edges the fit misses a point that is left out of it by about 1 meV, on average.", "The bands have a gap of 6.14 eV, against a gap of 4.86 eV in r²SCAN with spin–orbit coupling.", "Within 0.3 eV of their bottom, the conduction bands have minima at the zone-boundary point k = (0.5, 0, −0.5) (one valley) and at the zone-boundary point k = (0.5, 0, 0) (one valley, 0.09 eV higher). Here k is in the reciprocal axes of the conventional cell. Valleys with a barrier of under 15 meV between them count as one. Where two bands cross, the interpolation can make the crossing look like a valley.", "The sums count the calculated bands' states within 1.2 eV of the band edges, with BoltzTraP2's limit on the Fermi function's argument (fd._FD_XMAX) set to 60. For the second set, our script finds the mean squared velocity at each energy in bins of 0.005 meV, on up to eight randomly shifted k-meshes.", "BoltzTraP2 interpolated the bands from 429 k-points that symmetry leaves distinct, and misses further points near the edges by about 1 meV. The crystal's lattice planes lie up to 9.7 Å apart, so each k-point near a band edge was put on a line of 12 across the zone, at right angles to those planes. As a check, the sums were repeated with lines of half as many, and with a Fourier series that is smoother from one line to the next, each time with other random shifts. That changes the given tables of Seebeck coefficients and conductivities by 3% or less, with a coefficient's size taken as at least 86 μV/K and at most 500.", "The remaining notes are on the crystal's structure and ground state.", "Its volume ends 5% smaller than in the measured structure from which it began. The calculation leaves out thermal and zero-point expansion."]}, "run_times": {"this_property": ["r²SCAN single point, 2 runs (54 atoms): 11 s (24 k-points) and 20 s (90 k-points) on 16 vCPUs (AMD EPYC).", "r²SCAN single point with band energies, 3 runs (54 atoms, 24 k-points): from 12 s (bands at 15 k-points) to 31 s (bands at 114 k-points) on 16 vCPUs (AMD EPYC), summing to 57 s.", "r²SCAN+SOC single point with band energies, 5 runs (54 atoms, 24 k-points): from 22 s (bands at 7 k-points) to 2.2 min (bands at 43 k-points) on 16 vCPUs (Intel Xeon), summing to 6.0 min.", "Gaussian-process model of a hybrid's correction to the bands, 3 runs: 1 s each on 4 vCPUs (AMD EPYC), summing to 3 s.", "HSE06+SOC single point with band energies, 5 runs (54 atoms, 12 k-points, bands at 6 k-points, light settings): 2.1 to 2.7 min each on 32 vCPUs (Intel Xeon), summing to 12 min.", "r²SCAN+SOC single point with band energies, 5 runs (54 atoms, 24 k-points): from 2.0 min (bands at 66 k-points) to 3.5 min (bands at 67 k-points) on 16 vCPUs (Intel Xeon), summing to 14 min.", "BoltzTraP2, band interpolation and Boltzmann transport, 3 runs (54 atoms, 15 bands): from 16 s (429 irreducible k-points) to 18 s (216 irreducible k-points) on 4 vCPUs (AMD EPYC), summing to 51 s.", "BoltzTraP2, band interpolation and search for valleys (54 atoms, 15 bands, 102 irreducible k-points): 3 s on 4 vCPUs (AMD EPYC).", "Together these used 12 vCPU-hours."]}}